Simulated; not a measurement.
{"formula": "Zr2FeGe2", "space_group": "C2/m", "property": "electric field gradients and quadrupole couplings", "method": {"name": "r²SCAN", "program": "dft", "known_error": "In our tests on 74 crystals, none a known magnet or with a U, 83 quadrupole couplings lay typically 10% from the measured ones, but small ones can be far off, and in four salts with nearly degenerate d orbitals Fe's Mössbauer splittings were mostly 1.6 to 3 times too large."}, "notes": ["The gradients are for atoms at rest. Vzz is the tensor's principal value of largest size. A coupling is the size of eQVzz/h, for the isotope's tabulated quadrupole moment Q (Stone, IAEA, INDC(NDS)-0833, 2021). A site's number counts its element's sites in the structure's order.", "The gradients are those of the magnetic state, whose order, uneven filling of the orbitals or slight distortion can give a site a gradient or an asymmetry that the structure's symmetry forbids. Where it makes a site's atoms differ, the largest is given. An NQR line leaves out the hyperfine field of that order, which would split it.", "The remaining notes are on the crystal's structure and ground state.", "r²SCAN puts the magnetic metals Cr, Fe and Co too low in energy beside many of their compounds, so one that has been made can seem unstable, most of all where that element is among its competing phases.", "A non-collinear magnetic order, of which none was calculated, may be lower.", "r²SCAN can give a metal moments that are too large, or that the real one lacks, and can choose the wrong order."], "caution": "Some of these results are doubtful; see the notes after them.", "values": {"sites": {"Zr1": {"Vzz_1e21_V_per_m2": -2.38, "asymmetry": 0.38, "isotope": "91Zr", "quadrupole_coupling_size_MHz": 10.1, "highest_NQR_line_MHz": 2.96}, "Zr2": {"Vzz_1e21_V_per_m2": 3.32, "asymmetry": 0.85, "isotope": "91Zr", "quadrupole_coupling_size_MHz": 14.1, "highest_NQR_line_MHz": 3.83}, "Fe": {"Vzz_1e21_V_per_m2": 2.75, "asymmetry": 0.53}, "Ge1": {"Vzz_1e21_V_per_m2": 8.25, "asymmetry": 0.45, "Vzz_axis": "towards a neighbouring Ge", "isotope": "73Ge", "quadrupole_coupling_size_MHz": 39.1, "highest_NQR_line_MHz": 6.41}, "Ge2": {"Vzz_1e21_V_per_m2": 8.57, "asymmetry": 0.03, "Vzz_axis": "towards a neighbouring Ge", "isotope": "73Ge", "quadrupole_coupling_size_MHz": 40.6, "highest_NQR_line_MHz": 6.77}}}, "structure": {"cell": {"a": 10.131, "b": 3.964, "c": 9.761, "beta": 118.18}, "sites": [["Zr", "4i", 0.0045, 0, 0.328], ["Zr", "4i", 0.1875, 0, 0.1012], ["Fe", "4i", 0.286, 0, 0.6345], ["Ge", "4i", 0.3535, 0, 0.4242], ["Ge", "4i", 0.479, 0, 0.1204]], "relaxed_in": "r²SCAN", "starting_structure": "a calculated one, made by putting other elements into a structure from the Materials Project or the Crystallography Open Database and relaxing it with the learned potential PET-OMat"}, "ground_state": {"method": "r²SCAN", "program": "dft", "energy_above_hull_meV_per_atom": 37, "magnetic_order": "antiferromagnetic"}, "notes_on_the_results": {"notes": ["By Löwdin's projections, Ge1's p orbital along the axis of Vzz holds 0.98 electrons, and the two across it 1.14 each on average; Ge2's p orbital along the axis of Vzz holds 0.94 electrons, and the two across it 1.13 each on average. These counts move charge from anions to cations, so they compare only between sites with like neighbours, and to about 0.03 electron. In our tests an imbalance of under 0.2 electron followed the gradient poorly.", "At Zr1, Zr2 and Fe, a coarser mesh of k-points may change the gradient by up to a quarter, or by 0.04 × 10²¹ V/m² where it is small.", "Where the asymmetry is near 1, Vzz's sign and axis say little.", "The remaining notes are on the crystal's structure and ground state.", "Against the structure on which the magnetic orders were first compared, the lowest one's relaxation strains the crystal by up to 2.3% and shifts atoms by up to 0.07 Å."]}, "run_times": {"this_property": ["r²SCAN single point with electric field gradients, 2 runs (20 atoms, spin-polarised): 1.7 min (300 k-points) and 3.1 min (576 k-points) on 16 vCPUs (AMD EPYC).", "r²SCAN single point (20 atoms, 400 k-points, spin-polarised): 3.5 min on 16 vCPUs (AMD EPYC).", "Together these used 2.2 vCPU-hours."]}}